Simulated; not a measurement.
{"fragment": "Ta(N(CH3)2)5", "formula": "TaC10H30N5", "face": "TaSi₂(10-12)", "about": "Part of a network of reactions for the thermal atomic layer deposition of TaSi2 on itself. The slab was cut from the crystal at rev-vdW-DF2's lattice (a = 4.800, c = 6.586 Å), and is 7.6 Å thick, with its lowest 52% of atoms held and Si outermost. In rev-vdW-DF2 it had the lowest surface energy of 24 endings of 6 low-index faces that aren't polar, each in its smallest cell, at chemical potentials midway between those of the film's equilibria with its two neighbouring solids. In rev-vdW-DF2's tests of this slab with Cl, CO and an adatom, a finer k-mesh than the energies' moved an energy of adsorption by up to 0.009 eV (0.6%), a wider cell (where the site was the same) by 0.01 eV (0.7%), and more held layers by 0.06 eV (3.8%), where the percentages are of those energies' mean size.", "method": "Plane-wave PAW DFT. rev-vdW-DF2 made the structures and vibrations, from starts that learned potentials proposed, and r²SCAN+rVV10, optB88-vdW and RPBE are single points on those structures. optB88-vdW is close kin to rev-vdW-DF2, so their agreement shows little, and RPBE has no dispersion, so it binds large fragments too weakly. A star marks what is adsorbed. Each fragment is alone in its cell on a clean face, where a film that grows is crowded and rough. Energies are electronic, with no zero-point energy unless they say so. The slab is Ta36Si80, with its lowest 60 atoms held, in a cell of 2.04 nm² by 27.5 Å, with a dipole correction. Its k-mesh is 2×2 shifted for structures and 2×2 shifted for energies, which are extrapolated from a Gaussian smearing of 0.2 eV. Each energy had a search for lower electronic states. rev-vdW-DF2's also tested for a magnet, and the other methods have spin only where it found one. Free molecules and solids were relaxed in rev-vdW-DF2 too, in cells and meshes of their own, and each method has one cutoff for them and the slab. Atoms count as bonded within 1.22 times the sum of their covalent radii plus 0.1 Å, and hollows of different stacking aren't told apart. Wavenumbers are with the slab held still, so by the reduced mass the stretch of a bond to one of its atoms is too low, by up to about half where that atom is much the lighter.", "search": "The learned potential PET-MAD relaxed 112 starts, which were made by bringing the free molecule down onto the face, so a form that lies behind a barrier isn't among them. It then tried 96 changes to the lowest. Another learned potential relaxed 144 more starts. DFT relaxed 4 of the proposed structures. Its metal stayed off the slab. ", "known_errors": ["Against 9 binding energies of H, O and small molecules on Ru, Rh and Ir, derived from measurements, the mean absolute error was 0.33 eV (29% of the mean size) in rev-vdW-DF2, 0.49 (43%) in r²SCAN+rVV10, 0.33 (29%) in optB88-vdW and 0.29 (25%) in RPBE. In rev-vdW-DF2, all of them were too strong. RPBE's error is mostly that of NH₃ and two alkanes, which it binds too weakly or not at all. In rev-vdW-DF2, 7 differences between them of over 0.2 eV (0.61 on average) were 25% off, and 100% had the right sign. So rev-vdW-DF2 missed our pass mark (0.2 eV and 25%, with differences under 50% off and 85% right in sign). Trends between faces are barely tested. No measured case had a halogen, a precursor or a large ligand, or was on Mo or a compound.", "In all 26 whole reactions that were checked against tabulated enthalpies (of metal halides, carbonyls and RuO₄), all four methods put the way from the gaseous precursor to the film too far uphill, by a mean 1.6 to 1.9 eV a molecule (47% to 57% of the mean size). Their spread doesn't show this error, and how it's shared among the steps is unknown.", "A random 75 early fragments were searched again, about three times as hard and from another seed. In rev-vdW-DF2 that found a state over 0.1 eV lower (3% of a mean formation energy) in 6 of them, by at most 0.8 eV. The larger ones among them had had about 50 to 65 starts on PET-MAD, where later ones have 112."], "adsorption_energy_eV": {"reaction": "Ta(N(CH3)2)5(g) → Ta(N(CH3)2)5*", "rev-vdW-DF2": -0.98, "r²SCAN+rVV10": -1.02, "optB88-vdW": -1.19, "RPBE": 0.63, "range": "1.82 eV, 191% of their mean size (0.21 eV without RPBE)", "signs": "differ, but only by RPBE's"}, "formation_energy_eV": {"reaction": "Ta(solid) + 10 CH4(g) + 5 NH3(g) → Ta(N(CH3)2)5* + 12.5 H2(g)", "rev-vdW-DF2": 7.53, "r²SCAN+rVV10": 8.62, "optB88-vdW": 6.84, "RPBE": 12.06, "range": "5.22 eV, 60% of their mean size (1.78 eV without RPBE)", "signs": "agree"}, "desorption": {"about": "Whole, by detailed balance with an ideal gas, assuming that every collision sticks with no barrier, on 15 sites a nm². It may react sooner. The adsorbate's atoms vibrate harmonically on a rigid slab, with imaginary modes and those under 50 cm⁻¹ raised to that, which understates the entropy of what is loosely bound.", "°C": [200, 300, 400], "rev-vdW-DF2_zero_point_change_on_adsorbing_eV": 0.02, "free_energy_of_adsorption_at_10_Pa_eV": {"rev-vdW-DF2": [0.47, 0.76, 1.05], "r²SCAN+rVV10": [0.43, 0.72, 1.01], "optB88-vdW": [0.26, 0.55, 0.84]}, "log10_rate_constant_per_s": {"rev-vdW-DF2": [8.6, 10.3, 11.4], "r²SCAN+rVV10": [8.2, 9.9, 11.1], "optB88-vdW": [6.4, 8.4, 9.8], "range": [2.2, 1.9, 1.6]}, "unbound_at_this_structure_or_too_weakly_bound_for_a_rate_in": ["RPBE"]}, "in_rev-vdW-DF2": {"bonded": "no bond to the slab", "bonds_to_the_slab_Å": "none, and the nearest contact is 2.76 Å", "own_bonds_Å": {"Ta1–N6": 2.05, "C2–N6": 1.45, "N6–C7": 1.46, "Ta1–N15": 1.98, "C11–N15": 1.45, "N15–C16": 1.45, "Ta1–N24": 2.06, "C20–N24": 1.45, "N24–C25": 1.46, "Ta1–N33": 2.06, "C29–N33": 1.46, "N33–C34": 1.45, "Ta1–N42": 2.07, "C38–N42": 1.46, "N42–C43": 1.46}, "bader_charge_e": 0.04, "bader_charges_e": {"Ta1": 2.51, "C2": 0.33, "N6": -1.12, "C7": 0.33, "C11": 0.34, "N15": -1.14, "C16": 0.35, "C20": 0.33, "N24": -1.12, "C25": 0.33, "C29": 0.33, "N33": -1.13, "C34": 0.33, "C38": 0.32, "N42": -1.13, "C43": 0.33}, "work_function_eV": {"clean": 4.95, "with_it": 4.29}, "largest_move_of_a_slab_atom_Å": 0.04, "wavenumbers_cm-1": "16 19 31 36 40 45 50 74 81 88 94 112 113 128 141 157 162 174 185 194 197 201 214 219 223 233 240 251 255 271 274 285 286 296 302 310 321 329 335 364 377 382 389 508 518 524 535 541 931 932 940 950 973 1018 1021 1033 1035 1043 1054 1057 1057 1061 1064 1097 1102 1110 1113 1114 1120 1124 1130 1131 1147 1201 1209 1214 1221 1245 1367 1371 1374 1378 1389 1391 1394 1400 1403 1408 1410 1413 1414 1417 1418 1421 1423 1425 1430 1431 1432 1433 1436 1439 1441 1443 1448 1451 1452 1459 2789 2798 2804 2822 2824 2839 2854 2856 2858 2864 2868 2869 2874 2878 2888 2889 2891 2892 2904 2911 2996 3004 3012 3014 3021 3024 3029 3039 3059 3061", "poses_and_their_eV_above_it_on_the_structures_mesh": [["no bond to the slab", 0.0], ["no bond to the slab", 0.04]], "structure_Å": "Ta1 0.00 0.00 4.14; C2 2.74 0.15 2.60; H3 2.98 1.06 2.00; H4 2.20 -0.54 1.93; H5 3.72 -0.31 2.85; N6 1.97 0.47 3.78; C7 2.72 1.38 4.63; H8 2.15 1.63 5.53; H9 3.68 0.92 4.93; H10 2.96 2.32 4.10; C11 -0.66 1.07 6.90; H12 -1.36 0.56 7.59; H13 0.03 1.69 7.51; H14 -1.24 1.73 6.25; N15 0.09 0.09 6.11; C16 0.87 -0.81 6.94; H17 1.41 -1.54 6.32; H18 1.61 -0.25 7.55; H19 0.22 -1.37 7.64; C20 -2.92 -0.32 2.88; H21 -3.18 -1.28 2.38; H22 -2.50 0.35 2.11; H23 -3.88 0.11 3.23; N24 -1.99 -0.51 3.97; C25 -2.56 -1.44 4.94; H26 -1.89 -1.59 5.79; H27 -3.53 -1.06 5.32; H28 -2.77 -2.43 4.48; C29 1.76 -2.55 3.70; H30 2.24 -2.79 2.72; H31 1.62 -3.52 4.22; H32 2.44 -1.93 4.28; N33 0.46 -1.90 3.52; C34 -0.38 -2.79 2.73; H35 -1.37 -2.37 2.57; H36 -0.49 -3.78 3.23; H37 0.08 -3.00 1.74; C38 -1.83 2.49 3.56; H39 -1.72 3.49 4.04; H40 -2.30 2.68 2.56; H41 -2.51 1.88 4.16; N42 -0.52 1.87 3.42; C43 0.35 2.82 2.75; H44 0.50 3.72 3.38; H45 -0.11 3.18 1.80; H46 1.32 2.39 2.51"}, "run_times": ["a search for a fragment's poses with the learned potential PET-MAD (162 atoms): 2,637 s on 16 vCPUs (Intel Xeon).", "relaxations with a learned potential, and not DFT (162 atoms): 33 s on one shared H100.", "rev-vdW-DF2 relaxation of a slab, 5 runs (116 to 162 atoms): 125 to 3,715 s each on 16 vCPUs (AMD EPYC, Intel Xeon).", "rev-vdW-DF2 single point on a slab, with a search for lower electronic states, 3 runs (116 to 162 atoms): 71 to 527 s each on 16 vCPUs (AMD EPYC).", "r²SCAN+rVV10 single point on a slab, with a search for lower electronic states, 2 runs (116 to 162 atoms): 256 to 283 s each on 16 vCPUs (AMD EPYC).", "optB88-vdW single point on a slab, with a search for lower electronic states, 2 runs (116 to 162 atoms): 76 to 117 s each on 16 vCPUs (Intel Xeon).", "RPBE single point on a slab, with a search for lower electronic states, 2 runs (116 to 162 atoms): 64 to 488 s each on 16 vCPUs (AMD EPYC, Intel Xeon).", "rev-vdW-DF2 force constants of an adsorbate by finite differences in the DFT code, 8 runs (162 atoms): 1,539 to 6,866 s each on 16 vCPUs (AMD EPYC, Intel Xeon)."]}